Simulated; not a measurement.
{"material": "amorphous La₀.₉Sc₀.₁O₁.₅ on GaN", "family": "amorphous insulators on GaN and silicon carbide", "design": {"channel": "GaN", "host": "La", "guest": "Sc", "share": 0.1, "nitrogen": 0}, "what": "one periodic stack of partly crystallised La₀.₉Sc₀.₁O₁.₅ and GaN(0001), with two interfaces", "formula": "Ga120La36Sc4H18N120O69", "method": "Quenched from the melt with the learned potential PET-MAD, and partly relaxed in r²SCAN with the channel's inner planes held. The barriers use this stack's line-up, HSE06 edges for the channel, and dielectric-dependent PBE0 edges for the vibrating glass. The channel is two mirrored halves, whose backs are capped with hydrogen and face each other across a gap.", "check_against_measurements": {"summary": "Barriers for holes were compared with 18 photoemission values from three groups, mostly of simple oxides on GaN. A change of insulator within one group's values was 0.63 eV off, against 1.03 eV for predicting no change, but among the metal oxides alone it was hardly better than predicting no change. Barriers for electrons failed the same check (1.6 eV off, no better than no change), and oxynitrides, the interface's own dipole and the other properties are unchecked.", "properties": {"barrier for holes": {"bar": "missed, with an error in a change of 0.63 eV, where 0.5 was allowed and predicting no change gives 1.03", "least_change_taken_as_resolved": "0.65 eV"}}, "failed": {"barrier for electrons": "an error in a change of 1.63 eV, against a bar of 0.50 and 1.60 for predicting no change"}}, "known_limit": "Against 12 measured cases on GaN and SiC, ten of this method's conduction edges were within about 0.8 eV, as often high as low. MgO's was about 3 eV too low, and that of an oxide of Al and Ti 1.5 eV too high. So a change in the barrier for electrons between insulators was no better than predicting none.", "caveats": ["By our own rule, a cell is partly crystallised if its cations' strongest Bragg peak is over half a perfect crystal's. Glassy ones have 0.15 to 0.4 of it, and some lie between.", "The hybrid's gaps of these glasses can miss those of real films by about 2 eV either way. Silica's is 9.9 eV against a measured 8.9 (Afanas'ev and Stesmans, 2000), and MgO's barriers on GaN are 2.3 eV for holes and 0.1 for electrons, against a measured 1.2 and 2.8 (Supardan and colleagues, 2019)."], "against_photoemission": "This very pair wasn't compared. In the check's La₂O₃ on GaN, the barrier for holes is 0.97 eV below one group's measured value. This design may miss by another amount.", "quench_ps": 13.8, "partly_crystallised": true, "strongest_bragg_peak_of_the_cations": 0.508, "barriers_ev": {"electrons": 1.237, "holes": 0.599}, "r2scan_gap_at_one_k_point_ev": 2.295, "largest_force_left_ev_angstrom": 0.351, "structure_from_learned_potential": {"lattice_angstrom": [[9.567, 5.524, 0.0], [-9.567, 5.524, 0.0], [0.0, 0.0, 48.839]], "sites_fractional": [["Ga", 0.0044, 0.5002, 0.5642], ["Ga", 0.172, 0.8344, 0.5728], ["Ga", 0.9958, 0.9863, 0.5747], ["Ga", 0.1672, 0.3303, 0.5763], ["Ga", 0.3358, 0.6635, 0.5761], ["Ga", 0.3275, 0.1658, 0.5734], ["Ga", 0.5035, 0.4985, 0.5757], ["Ga", 0.6654, 0.8394, 0.5747], ["Ga", 0.4982, 0.0004, 0.577], ["Ga", 0.6587, 0.3261, 0.5717], ["Ga", 0.8421, 0.6624, 0.5734], ["Ga", 0.8344, 0.1699, 0.5758], ["N", 0.1725, 0.6661, 0.5602], ["N", 0.3368, 0.0031, 0.5611], ["N", 0.1576, 0.1608, 0.5615], ["N", 0.3346, 0.4968, 0.5624], ["N", 0.4965, 0.8334, 0.5621], ["N", 0.4959, 0.3327, 0.5603], ["N", 0.673, 0.67, 0.5632], ["N", 0.8358, 0.0027, 0.5623], ["N", 0.6653, 0.1612, 0.5614], ["N", 0.8319, 0.4927, 0.5597], ["N", 0.0031, 0.8276, 0.5597], ["N", 0.0027, 0.3315, 0.5611], ["Ga", 0.1706, 0.6695, 0.5199], ["Ga", 0.3352, 0.0014, 0.5213], ["Ga", 0.1653, 0.1658, 0.5216], ["Ga", 0.3335, 0.4995, 0.5221], ["Ga", 0.4995, 0.834, 0.5219], ["Ga", 0.4986, 0.3335, 0.5208], ["Ga", 0.6669, 0.6672, 0.5221], ["Ga", 0.8339, 0.0003, 0.5219], ["Ga", 0.666, 0.1645, 0.5215], ["Ga", 0.8309, 0.4993, 0.5195], ["Ga", 0.0005, 0.8333, 0.5205], ["Ga", 0.0004, 0.3296, 0.5204], ["N", 0.0, 0.5, 0.5082], ["N", 0.1667, 0.8333, 0.5082], ["N", 0.0, 0.0, 0.5082], ["N", 0.1667, 0.3333, 0.5082], ["N", 0.3333, 0.6667, 0.5082], ["N", 0.3333, 0.1667, 0.5082], ["N", 0.5, 0.5, 0.5082], ["N", 0.6667, 0.8333, 0.5082], ["N", 0.5, 0.0, 0.5082], ["N", 0.6667, 0.3333, 0.5082], ["N", 0.8333, 0.6667, 0.5082], ["N", 0.8333, 0.1667, 0.5082], ["Ga", 0.0, 0.5, 0.4681], ["Ga", 0.1667, 0.8333, 0.4681], ["Ga", 0.0, 0.0, 0.4681], ["Ga", 0.1667, 0.3333, 0.4681], ["Ga", 0.3333, 0.6667, 0.4681], ["Ga", 0.3333, 0.1667, 0.4681], ["Ga", 0.5, 0.5, 0.4681], ["Ga", 0.6667, 0.8333, 0.4681], ["Ga", 0.5, 0.0, 0.4681], ["Ga", 0.6667, 0.3333, 0.4681], ["Ga", 0.8333, 0.6667, 0.4681], ["Ga", 0.8333, 0.1667, 0.4681], ["N", 0.1667, 0.6667, 0.455], ["N", 0.3333, 1.0, 0.455], ["N", 0.1667, 0.1667, 0.455], ["N", 0.3333, 0.5, 0.455], ["N", 0.5, 0.8333, 0.455], ["N", 0.5, 0.3333, 0.455], ["N", 0.6667, 0.6667, 0.455], ["N", 0.8333, 1.0, 0.455], ["N", 0.6667, 0.1667, 0.455], ["N", 0.8333, 0.5, 0.455], ["N", 0.0, 0.8333, 0.455], ["N", 1.0, 0.3333, 0.455], ["Ga", 0.1667, 0.6667, 0.415], ["Ga", 0.3333, 1.0, 0.415], ["Ga", 0.1667, 0.1667, 0.415], ["Ga", 0.3333, 0.5, 0.415], ["Ga", 0.5, 0.8333, 0.415], ["Ga", 0.5, 0.3333, 0.415], ["Ga", 0.6667, 0.6667, 0.415], ["Ga", 0.8333, 1.0, 0.415], ["Ga", 0.6667, 0.1667, 0.415], ["Ga", 0.8333, 0.5, 0.415], ["Ga", 0.0, 0.8333, 0.415], ["Ga", 1.0, 0.3333, 0.415], ["N", 0.0, 0.5, 0.4019], ["N", 0.1667, 0.8333, 0.4019], ["N", 0.0, 0.0, 0.4019], ["N", 0.1667, 0.3333, 0.4019], ["N", 0.3333, 0.6667, 0.4019], ["N", 0.3333, 0.1667, 0.4019], ["N", 0.5, 0.5, 0.4019], ["N", 0.6667, 0.8333, 0.4019], ["N", 0.5, 0.0, 0.4019], ["N", 0.6667, 0.3333, 0.4019], ["N", 0.8333, 0.6667, 0.4019], ["N", 0.8333, 0.1667, 0.4019], ["Ga", 0.0, 0.5, 0.3618], ["Ga", 0.1667, 0.8333, 0.3618], ["Ga", 0.0, 0.0, 0.3618], ["Ga", 0.1667, 0.3333, 0.3618], ["Ga", 0.3333, 0.6667, 0.3618], ["Ga", 0.3333, 0.1667, 0.3618], ["Ga", 0.5, 0.5, 0.3618], ["Ga", 0.6667, 0.8333, 0.3618], ["Ga", 0.5, 0.0, 0.3618], ["Ga", 0.6667, 0.3333, 0.3618], ["Ga", 0.8333, 0.6667, 0.3618], ["Ga", 0.8333, 0.1667, 0.3618], ["N", 0.1667, 0.6667, 0.3487], ["N", 0.3333, 1.0, 0.3487], ["N", 0.1667, 0.1667, 0.3487], ["N", 0.3333, 0.5, 0.3487], ["N", 0.5, 0.8333, 0.3487], ["N", 0.5, 0.3333, 0.3487], ["N", 0.6667, 0.6667, 0.3487], ["N", 0.8333, 1.0, 0.3487], ["N", 0.6667, 0.1667, 0.3487], ["N", 0.8333, 0.5, 0.3487], ["N", 0.0, 0.8333, 0.3487], ["N", 1.0, 0.3333, 0.3487], ["H", 0.3333, 1.0, 0.3278], ["H", 0.1667, 0.1667, 0.3278], ["H", 0.3333, 0.5, 0.3278], ["H", 0.5, 0.8333, 0.3278], ["H", 0.6667, 0.6667, 0.3278], ["H", 0.6667, 0.1667, 0.3278], ["H", 0.8333, 0.5, 0.3278], ["H", 0.0, 0.8333, 0.3278], ["H", 1.0, 0.3333, 0.3278], ["Ga", 0.0043, 0.4971, 0.9993], ["Ga", 0.1678, 0.8334, 0.9984], ["Ga", 0.0047, 0.9995, 0.9982], ["Ga", 0.1642, 0.329, 0.0094], ["Ga", 0.3321, 0.6645, 0.9989], ["Ga", 0.3401, 0.1889, 0.0009], ["Ga", 0.4998, 0.4993, 0.0085], ["Ga", 0.6673, 0.8355, 0.9969], ["Ga", 0.4998, 0.0077, 0.9975], ["Ga", 0.6732, 0.3362, 0.002], ["Ga", 0.8314, 0.6653, 0.998], ["Ga", 0.833, 0.1617, 0.9979], ["N", 0.169, 0.667, 0.0127], ["N", 0.3333, 0.0102, 0.0111], ["N", 0.1655, 0.164, 0.0151], ["N", 0.3318, 0.4988, 0.0147], ["N", 0.4991, 0.8362, 0.011], ["N", 0.5084, 0.3385, 0.0161], ["N", 0.6659, 0.6695, 0.0126], ["N", 0.8354, 0.9969, 0.0119], ["N", 0.6691, 0.1654, 0.0128], ["N", 0.8408, 0.5039, 0.013], ["N", 0.9992, 0.8312, 0.012], ["N", 0.9968, 0.3288, 0.0138], ["Ga", 0.1667, 0.6671, 0.0527], ["Ga", 0.3335, 0.0005, 0.0521], ["Ga", 0.1659, 0.1632, 0.0548], ["Ga", 0.3334, 0.5021, 0.0555], ["Ga", 0.5007, 0.8347, 0.0519], ["Ga", 0.501, 0.3319, 0.0554], ["Ga", 0.67, 0.6704, 0.0536], ["Ga", 0.8339, 0.9998, 0.0521], ["Ga", 0.6667, 0.1653, 0.0528], ["Ga", 0.8349, 0.5015, 0.0529], ["Ga", 0.0003, 0.833, 0.0522], ["Ga", 0.9962, 0.3326, 0.0542], ["N", 0.0, 0.5, 0.0663], ["N", 0.1667, 0.8333, 0.0663], ["N", 0.0, 0.0, 0.0663], ["N", 0.1667, 0.3333, 0.0663], ["N", 0.3333, 0.6667, 0.0663], ["N", 0.3333, 0.1667, 0.0663], ["N", 0.5, 0.5, 0.0663], ["N", 0.6667, 0.8333, 0.0663], ["N", 0.5, 0.0, 0.0663], ["N", 0.6667, 0.3333, 0.0663], ["N", 0.8333, 0.6667, 0.0663], ["N", 0.8333, 0.1667, 0.0663], ["Ga", 0.0, 0.5, 0.1064], ["Ga", 0.1667, 0.8333, 0.1064], ["Ga", 0.0, 0.0, 0.1064], ["Ga", 0.1667, 0.3333, 0.1064], ["Ga", 0.3333, 0.6667, 0.1064], ["Ga", 0.3333, 0.1667, 0.1064], ["Ga", 0.5, 0.5, 0.1064], ["Ga", 0.6667, 0.8333, 0.1064], ["Ga", 0.5, 0.0, 0.1064], ["Ga", 0.6667, 0.3333, 0.1064], ["Ga", 0.8333, 0.6667, 0.1064], ["Ga", 0.8333, 0.1667, 0.1064], ["N", 0.1667, 0.6667, 0.1195], ["N", 0.3333, 1.0, 0.1195], ["N", 0.1667, 0.1667, 0.1195], ["N", 0.3333, 0.5, 0.1195], ["N", 0.5, 0.8333, 0.1195], ["N", 0.5, 0.3333, 0.1195], ["N", 0.6667, 0.6667, 0.1195], ["N", 0.8333, 1.0, 0.1195], ["N", 0.6667, 0.1667, 0.1195], ["N", 0.8333, 0.5, 0.1195], ["N", 0.0, 0.8333, 0.1195], ["N", 1.0, 0.3333, 0.1195], ["Ga", 0.1667, 0.6667, 0.1595], ["Ga", 0.3333, 1.0, 0.1595], ["Ga", 0.1667, 0.1667, 0.1595], ["Ga", 0.3333, 0.5, 0.1595], ["Ga", 0.5, 0.8333, 0.1595], ["Ga", 0.5, 0.3333, 0.1595], ["Ga", 0.6667, 0.6667, 0.1595], ["Ga", 0.8333, 1.0, 0.1595], ["Ga", 0.6667, 0.1667, 0.1595], ["Ga", 0.8333, 0.5, 0.1595], ["Ga", 0.0, 0.8333, 0.1595], ["Ga", 1.0, 0.3333, 0.1595], ["N", 0.0, 0.5, 0.1726], ["N", 0.1667, 0.8333, 0.1726], ["N", 0.0, 0.0, 0.1726], ["N", 0.1667, 0.3333, 0.1726], ["N", 0.3333, 0.6667, 0.1726], ["N", 0.3333, 0.1667, 0.1726], ["N", 0.5, 0.5, 0.1726], ["N", 0.6667, 0.8333, 0.1726], ["N", 0.5, 0.0, 0.1726], ["N", 0.6667, 0.3333, 0.1726], ["N", 0.8333, 0.6667, 0.1726], ["N", 0.8333, 0.1667, 0.1726], ["Ga", 0.0, 0.5, 0.2127], ["Ga", 0.1667, 0.8333, 0.2127], ["Ga", 0.0, 0.0, 0.2127], ["Ga", 0.1667, 0.3333, 0.2127], ["Ga", 0.3333, 0.6667, 0.2127], ["Ga", 0.3333, 0.1667, 0.2127], ["Ga", 0.5, 0.5, 0.2127], ["Ga", 0.6667, 0.8333, 0.2127], ["Ga", 0.5, 0.0, 0.2127], ["Ga", 0.6667, 0.3333, 0.2127], ["Ga", 0.8333, 0.6667, 0.2127], ["Ga", 0.8333, 0.1667, 0.2127], ["N", 0.1667, 0.6667, 0.2258], ["N", 0.3333, 1.0, 0.2258], ["N", 0.1667, 0.1667, 0.2258], ["N", 0.3333, 0.5, 0.2258], ["N", 0.5, 0.8333, 0.2258], ["N", 0.5, 0.3333, 0.2258], ["N", 0.6667, 0.6667, 0.2258], ["N", 0.8333, 1.0, 0.2258], ["N", 0.6667, 0.1667, 0.2258], ["N", 0.8333, 0.5, 0.2258], ["N", 0.0, 0.8333, 0.2258], ["N", 1.0, 0.3333, 0.2258], ["H", 0.3333, 1.0, 0.2467], ["H", 0.1667, 0.1667, 0.2467], ["H", 0.3333, 0.5, 0.2467], ["H", 0.5, 0.8333, 0.2467], ["H", 0.6667, 0.6667, 0.2467], ["H", 0.6667, 0.1667, 0.2467], ["H", 0.8333, 0.5, 0.2467], ["H", 0.0, 0.8333, 0.2467], ["H", 1.0, 0.3333, 0.2467], ["O", 0.8724, 0.9927, 0.6606], ["O", 0.1586, 0.327, 0.6143], ["La", 0.3808, 0.2413, 0.876], ["La", 0.7039, 0.0351, 0.6435], ["O", 0.6664, 0.012, 0.9104], ["La", 0.518, 0.8061, 0.7959], ["O", 0.6588, 0.3412, 0.9654], ["La", 0.6135, 0.4947, 0.8103], ["O", 0.0737, 0.068, 0.7123], ["O", 0.1242, 0.5138, 0.9027], ["O", 0.4955, 0.2031, 0.7109], ["La", 0.2577, 0.0242, 0.7031], ["O", 0.8885, 0.7318, 0.6646], ["O", 0.8446, 0.2107, 0.6129], ["O", 0.434, 0.0788, 0.8586], ["O", 0.4855, 0.2345, 0.9173], ["O", 0.8716, 0.6362, 0.6103], ["O", 0.3345, 0.0137, 0.7539], ["O", 0.1913, 0.8204, 0.6091], ["La", 0.8726, 0.8725, 0.6973], ["O", 0.5759, 0.4712, 0.858], ["O", 0.0607, 0.7267, 0.8952], ["O", 0.8057, 0.6479, 0.961], ["O", 0.8372, 0.1567, 0.9606], ["O", 0.0228, 0.363, 0.7214], ["La", 0.7825, 0.205, 0.8108], ["O", 0.403, 0.7724, 0.8881], ["La", 0.3454, 0.4847, 0.642], ["La", 0.3203, 0.0027, 0.8177], ["La", 0.0673, 0.5807, 0.6977], ["O", 0.4937, 0.0204, 0.9593], ["O", 0.1741, 0.828, 0.9607], ["O", 0.5217, 0.5105, 0.6135], ["La", 0.8225, 0.5747, 0.8689], ["O", 0.3528, 0.2769, 0.967], ["O", 0.6643, 0.3846, 0.7741], ["O", 0.839, 0.5245, 0.7142], ["La", 0.3264, 0.8074, 0.6436], ["La", 0.8642, 0.9062, 0.8321], ["O", 0.5547, 0.0145, 0.8143], ["O", 0.664, 0.8644, 0.6123], ["Sc", 0.039, 0.7896, 0.6353], ["La", 0.2274, 0.3407, 0.8057], ["O", 0.8864, 0.8205, 0.8746], ["La", 0.9326, 0.1258, 0.7538], ["La", 0.4764, 0.8231, 0.9368], ["O", 0.4625, 0.469, 0.7243], ["O", 0.5937, 0.6358, 0.6733], ["La", 0.8756, 0.0081, 0.9314], ["La", 0.4927, 0.6922, 0.7094], ["La", 0.5763, 0.0331, 0.7242], ["La", 0.077, 0.6055, 0.8132], ["La", 0.4309, 0.2605, 0.7578], ["Sc", 0.0932, 0.9005, 0.8724], ["La", 0.1812, 0.4129, 0.9373], ["La", 0.5818, 0.9789, 0.8649], ["La", 0.8647, 0.4274, 0.6295], ["O", 0.246, 0.3388, 0.8544], ["La", 0.1063, 0.122, 0.639], ["O", 0.7042, 0.3283, 0.6622], ["La", 0.2771, 0.061, 0.9424], ["O", 0.3074, 0.1722, 0.6104], ["O", 0.203, 0.5584, 0.8464], ["O", 0.2062, 0.2586, 0.7587], ["O", 0.1135, 0.0124, 0.8368], ["O", 0.0054, 0.3395, 0.7911], ["O", 0.0729, 0.6279, 0.6515], ["O", 0.7498, 0.1727, 0.7535], ["O", 0.7694, 0.4702, 0.912], ["O", 0.7233, 0.92, 0.7217], ["O", 0.9828, 0.9286, 0.6115], ["La", 0.4278, 0.5785, 0.8656], ["O", 0.0219, 0.4738, 0.9625], ["O", 0.817, 0.0035, 0.791], ["O", 0.2035, 0.9607, 0.6575], ["O", 0.6656, 0.835, 0.9591], ["O", 0.3048, 0.2786, 0.6685], ["O", 0.3393, 0.6558, 0.6138], ["O", 0.3906, 0.2522, 0.8046], ["O", 0.4414, 0.8078, 0.7458], ["O", 0.8276, 0.673, 0.8215], ["O", 0.299, 0.7891, 0.7955], ["Sc", 0.2013, 0.6844, 0.8772], ["O", 0.2825, 0.5608, 0.6853], ["La", 0.0306, 0.3245, 0.8695], ["La", 0.9827, 0.6292, 0.938], ["O", 0.4971, 0.0125, 0.6158], ["O", 0.0688, 0.6341, 0.7629], ["O", 0.337, 0.6243, 0.9626], ["O", 0.4356, 0.5504, 0.8032], ["La", 0.7229, 0.7121, 0.632], ["La", 0.4749, 0.1973, 0.6381], ["La", 0.2137, 0.3344, 0.7125], ["O", 0.6505, 0.3295, 0.6088], ["O", 0.5957, 0.7956, 0.8409], ["O", 0.8326, 0.1152, 0.8486], ["O", 0.0468, 0.0278, 0.9616], ["O", 0.518, 0.9292, 0.6775], ["La", 0.577, 0.4604, 0.9386], ["O", 0.8859, 0.4243, 0.8416], ["Sc", 0.2577, 0.8027, 0.7548], ["O", 0.1645, 0.7918, 0.846], ["La", 0.6298, 0.4423, 0.6947], ["La", 0.8708, 0.4231, 0.753], ["La", 0.6949, 0.2203, 0.9329], ["O", 0.4035, 0.4787, 0.9101], ["O", 0.0216, 0.2241, 0.9107], ["O", 0.2117, 0.8022, 0.7123], ["O", 0.1929, 0.0512, 0.8997]]}, "structure_after_r2scan": {"lattice_angstrom": [[9.567, 5.524, 0.0], [-9.567, 5.524, 0.0], [0.0, 0.0, 48.839]], "sites_fractional": [["Ga", 0.0032, 0.5005, 0.5651], ["Ga", 0.17, 0.8348, 0.5732], ["Ga", 0.9943, 0.9873, 0.575], ["Ga", 0.1669, 0.3314, 0.5767], ["Ga", 0.3349, 0.6642, 0.5767], ["Ga", 0.3271, 0.1663, 0.5746], ["Ga", 0.5017, 0.4991, 0.5766], ["Ga", 0.6641, 0.8408, 0.5746], ["Ga", 0.496, 0.9994, 0.5764], ["Ga", 0.6562, 0.3244, 0.5727], ["Ga", 0.8387, 0.6633, 0.5739], ["Ga", 0.834, 0.172, 0.5759], ["N", 0.1713, 0.6667, 0.5606], ["N", 0.3344, 0.0034, 0.5611], ["N", 0.1577, 0.1615, 0.5619], ["N", 0.334, 0.4979, 0.5626], ["N", 0.4948, 0.8327, 0.5617], ["N", 0.4949, 0.3334, 0.5608], ["N", 0.6707, 0.6706, 0.5632], ["N", 0.8351, 0.0043, 0.5622], ["N", 0.6644, 0.1615, 0.5612], ["N", 0.8302, 0.493, 0.5605], ["N", 0.0008, 0.8278, 0.56], ["N", 0.0027, 0.3326, 0.561], ["Ga", 0.1705, 0.6695, 0.5204], ["Ga", 0.3348, 0.0017, 0.5216], ["Ga", 0.1654, 0.1659, 0.522], ["Ga", 0.3335, 0.4997, 0.5225], ["Ga", 0.4991, 0.8337, 0.5219], ["Ga", 0.4982, 0.3336, 0.5214], ["Ga", 0.6665, 0.6672, 0.5223], ["Ga", 0.8339, 0.0007, 0.5221], ["Ga", 0.6659, 0.1647, 0.5216], ["Ga", 0.8307, 0.4992, 0.5201], ["Ga", 0.0003, 0.8333, 0.5209], ["Ga", 0.0006, 0.33, 0.5207], ["N", 0.0, 0.5, 0.5082], ["N", 0.1667, 0.8333, 0.5082], ["N", 0.0, 0.0, 0.5082], ["N", 0.1667, 0.3333, 0.5082], ["N", 0.3333, 0.6667, 0.5082], ["N", 0.3333, 0.1667, 0.5082], ["N", 0.5, 0.5, 0.5082], ["N", 0.6667, 0.8333, 0.5082], ["N", 0.5, 0.0, 0.5082], ["N", 0.6667, 0.3333, 0.5082], ["N", 0.8333, 0.6667, 0.5082], ["N", 0.8333, 0.1667, 0.5082], ["Ga", 0.0, 0.5, 0.4681], ["Ga", 0.1667, 0.8333, 0.4681], ["Ga", 0.0, 0.0, 0.4681], ["Ga", 0.1667, 0.3333, 0.4681], ["Ga", 0.3333, 0.6667, 0.4681], ["Ga", 0.3333, 0.1667, 0.4681], ["Ga", 0.5, 0.5, 0.4681], ["Ga", 0.6667, 0.8333, 0.4681], ["Ga", 0.5, 0.0, 0.4681], ["Ga", 0.6667, 0.3333, 0.4681], ["Ga", 0.8333, 0.6667, 0.4681], ["Ga", 0.8333, 0.1667, 0.4681], ["N", 0.1667, 0.6667, 0.455], ["N", 0.3333, 1.0, 0.455], ["N", 0.1667, 0.1667, 0.455], ["N", 0.3333, 0.5, 0.455], ["N", 0.5, 0.8333, 0.455], ["N", 0.5, 0.3333, 0.455], ["N", 0.6667, 0.6667, 0.455], ["N", 0.8333, 1.0, 0.455], ["N", 0.6667, 0.1667, 0.455], ["N", 0.8333, 0.5, 0.455], ["N", 0.0, 0.8333, 0.455], ["N", 1.0, 0.3333, 0.455], ["Ga", 0.1667, 0.6667, 0.415], ["Ga", 0.3333, 1.0, 0.415], ["Ga", 0.1667, 0.1667, 0.415], ["Ga", 0.3333, 0.5, 0.415], ["Ga", 0.5, 0.8333, 0.415], ["Ga", 0.5, 0.3333, 0.415], ["Ga", 0.6667, 0.6667, 0.415], ["Ga", 0.8333, 1.0, 0.415], ["Ga", 0.6667, 0.1667, 0.415], ["Ga", 0.8333, 0.5, 0.415], ["Ga", 0.0, 0.8333, 0.415], ["Ga", 1.0, 0.3333, 0.415], ["N", 0.0, 0.5, 0.4019], ["N", 0.1667, 0.8333, 0.4019], ["N", 0.0, 0.0, 0.4019], ["N", 0.1667, 0.3333, 0.4019], ["N", 0.3333, 0.6667, 0.4019], ["N", 0.3333, 0.1667, 0.4019], ["N", 0.5, 0.5, 0.4019], ["N", 0.6667, 0.8333, 0.4019], ["N", 0.5, 0.0, 0.4019], ["N", 0.6667, 0.3333, 0.4019], ["N", 0.8333, 0.6667, 0.4019], ["N", 0.8333, 0.1667, 0.4019], ["Ga", 0.0, 0.5, 0.3618], ["Ga", 0.1667, 0.8333, 0.3618], ["Ga", 0.0, 0.0, 0.3618], ["Ga", 0.1667, 0.3333, 0.3618], ["Ga", 0.3333, 0.6667, 0.3618], ["Ga", 0.3333, 0.1667, 0.3618], ["Ga", 0.5, 0.5, 0.3618], ["Ga", 0.6667, 0.8333, 0.3618], ["Ga", 0.5, 0.0, 0.3618], ["Ga", 0.6667, 0.3333, 0.3618], ["Ga", 0.8333, 0.6667, 0.3618], ["Ga", 0.8333, 0.1667, 0.3618], ["N", 0.1667, 0.6667, 0.3487], ["N", 0.3333, 1.0, 0.3487], ["N", 0.1667, 0.1667, 0.3487], ["N", 0.3333, 0.5, 0.3487], ["N", 0.5, 0.8333, 0.3487], ["N", 0.5, 0.3333, 0.3487], ["N", 0.6667, 0.6667, 0.3487], ["N", 0.8333, 1.0, 0.3487], ["N", 0.6667, 0.1667, 0.3487], ["N", 0.8333, 0.5, 0.3487], ["N", 0.0, 0.8333, 0.3487], ["N", 1.0, 0.3333, 0.3487], ["H", 0.3333, 1.0, 0.3278], ["H", 0.1667, 0.1667, 0.3278], ["H", 0.3333, 0.5, 0.3278], ["H", 0.5, 0.8333, 0.3278], ["H", 0.6667, 0.6667, 0.3278], ["H", 0.6667, 0.1667, 0.3278], ["H", 0.8333, 0.5, 0.3278], ["H", 0.0, 0.8333, 0.3278], ["H", 1.0, 0.3333, 0.3278], ["Ga", 0.0026, 0.4983, 0.9989], ["Ga", 0.1682, 0.8342, 0.9988], ["Ga", 0.0027, 0.9986, 0.9975], ["Ga", 0.1652, 0.3288, 0.008], ["Ga", 0.3311, 0.6643, 0.9986], ["Ga", 0.3394, 0.1844, 0.0001], ["Ga", 0.5006, 0.5002, 0.0078], ["Ga", 0.6688, 0.8369, 0.9962], ["Ga", 0.5, 0.0084, 0.9974], ["Ga", 0.6726, 0.3363, 0.001], ["Ga", 0.8298, 0.6649, 0.9981], ["Ga", 0.8332, 0.1618, 0.9985], ["N", 0.1683, 0.6666, 0.0128], ["N", 0.3339, 0.0093, 0.0117], ["N", 0.1655, 0.1635, 0.0145], ["N", 0.3322, 0.4989, 0.0145], ["N", 0.4993, 0.8361, 0.0108], ["N", 0.5074, 0.3381, 0.0155], ["N", 0.6656, 0.6707, 0.0128], ["N", 0.8355, 0.9971, 0.0121], ["N", 0.6692, 0.1666, 0.0129], ["N", 0.8391, 0.5032, 0.0131], ["N", 0.9987, 0.8314, 0.0121], ["N", 0.9988, 0.3307, 0.0135], ["Ga", 0.1666, 0.667, 0.0525], ["Ga", 0.3337, 0.0007, 0.052], ["Ga", 0.1658, 0.1632, 0.0541], ["Ga", 0.3332, 0.5019, 0.0549], ["Ga", 0.5008, 0.8348, 0.0514], ["Ga", 0.5011, 0.3319, 0.0547], ["Ga", 0.6698, 0.6706, 0.0533], ["Ga", 0.8339, 0.9994, 0.0519], ["Ga", 0.6665, 0.1657, 0.0525], ["Ga", 0.8345, 0.5012, 0.0526], ["Ga", 0.0, 0.8331, 0.052], ["Ga", 0.9969, 0.3329, 0.0537], ["N", 0.0, 0.5, 0.0663], ["N", 0.1667, 0.8333, 0.0663], ["N", 0.0, 0.0, 0.0663], ["N", 0.1667, 0.3333, 0.0663], ["N", 0.3333, 0.6667, 0.0663], ["N", 0.3333, 0.1667, 0.0663], ["N", 0.5, 0.5, 0.0663], ["N", 0.6667, 0.8333, 0.0663], ["N", 0.5, 0.0, 0.0663], ["N", 0.6667, 0.3333, 0.0663], ["N", 0.8333, 0.6667, 0.0663], ["N", 0.8333, 0.1667, 0.0663], ["Ga", 0.0, 0.5, 0.1064], ["Ga", 0.1667, 0.8333, 0.1064], ["Ga", 0.0, 0.0, 0.1064], ["Ga", 0.1667, 0.3333, 0.1064], ["Ga", 0.3333, 0.6667, 0.1064], ["Ga", 0.3333, 0.1667, 0.1064], ["Ga", 0.5, 0.5, 0.1064], ["Ga", 0.6667, 0.8333, 0.1064], ["Ga", 0.5, 0.0, 0.1064], ["Ga", 0.6667, 0.3333, 0.1064], ["Ga", 0.8333, 0.6667, 0.1064], ["Ga", 0.8333, 0.1667, 0.1064], ["N", 0.1667, 0.6667, 0.1195], ["N", 0.3333, 1.0, 0.1195], ["N", 0.1667, 0.1667, 0.1195], ["N", 0.3333, 0.5, 0.1195], ["N", 0.5, 0.8333, 0.1195], ["N", 0.5, 0.3333, 0.1195], ["N", 0.6667, 0.6667, 0.1195], ["N", 0.8333, 1.0, 0.1195], ["N", 0.6667, 0.1667, 0.1195], ["N", 0.8333, 0.5, 0.1195], ["N", 0.0, 0.8333, 0.1195], ["N", 1.0, 0.3333, 0.1195], ["Ga", 0.1667, 0.6667, 0.1595], ["Ga", 0.3333, 1.0, 0.1595], ["Ga", 0.1667, 0.1667, 0.1595], ["Ga", 0.3333, 0.5, 0.1595], ["Ga", 0.5, 0.8333, 0.1595], ["Ga", 0.5, 0.3333, 0.1595], ["Ga", 0.6667, 0.6667, 0.1595], ["Ga", 0.8333, 1.0, 0.1595], ["Ga", 0.6667, 0.1667, 0.1595], ["Ga", 0.8333, 0.5, 0.1595], ["Ga", 0.0, 0.8333, 0.1595], ["Ga", 1.0, 0.3333, 0.1595], ["N", 0.0, 0.5, 0.1726], ["N", 0.1667, 0.8333, 0.1726], ["N", 0.0, 0.0, 0.1726], ["N", 0.1667, 0.3333, 0.1726], ["N", 0.3333, 0.6667, 0.1726], ["N", 0.3333, 0.1667, 0.1726], ["N", 0.5, 0.5, 0.1726], ["N", 0.6667, 0.8333, 0.1726], ["N", 0.5, 0.0, 0.1726], ["N", 0.6667, 0.3333, 0.1726], ["N", 0.8333, 0.6667, 0.1726], ["N", 0.8333, 0.1667, 0.1726], ["Ga", 0.0, 0.5, 0.2127], ["Ga", 0.1667, 0.8333, 0.2127], ["Ga", 0.0, 0.0, 0.2127], ["Ga", 0.1667, 0.3333, 0.2127], ["Ga", 0.3333, 0.6667, 0.2127], ["Ga", 0.3333, 0.1667, 0.2127], ["Ga", 0.5, 0.5, 0.2127], ["Ga", 0.6667, 0.8333, 0.2127], ["Ga", 0.5, 0.0, 0.2127], ["Ga", 0.6667, 0.3333, 0.2127], ["Ga", 0.8333, 0.6667, 0.2127], ["Ga", 0.8333, 0.1667, 0.2127], ["N", 0.1667, 0.6667, 0.2258], ["N", 0.3333, 1.0, 0.2258], ["N", 0.1667, 0.1667, 0.2258], ["N", 0.3333, 0.5, 0.2258], ["N", 0.5, 0.8333, 0.2258], ["N", 0.5, 0.3333, 0.2258], ["N", 0.6667, 0.6667, 0.2258], ["N", 0.8333, 1.0, 0.2258], ["N", 0.6667, 0.1667, 0.2258], ["N", 0.8333, 0.5, 0.2258], ["N", 0.0, 0.8333, 0.2258], ["N", 1.0, 0.3333, 0.2258], ["H", 0.3333, 1.0, 0.2467], ["H", 0.1667, 0.1667, 0.2467], ["H", 0.3333, 0.5, 0.2467], ["H", 0.5, 0.8333, 0.2467], ["H", 0.6667, 0.6667, 0.2467], ["H", 0.6667, 0.1667, 0.2467], ["H", 0.8333, 0.5, 0.2467], ["H", 0.0, 0.8333, 0.2467], ["H", 1.0, 0.3333, 0.2467], ["O", 0.861, 0.9985, 0.6604], ["O", 0.1592, 0.3297, 0.6143], ["La", 0.3559, 0.2637, 0.8765], ["La", 0.6963, 0.043, 0.6422], ["O", 0.6593, 0.0148, 0.9106], ["La", 0.501, 0.8307, 0.7984], ["O", 0.6605, 0.3394, 0.9644], ["La", 0.597, 0.5145, 0.8105], ["O", 0.0568, 0.0749, 0.7131], ["O", 0.0997, 0.5399, 0.9025], ["O", 0.4831, 0.216, 0.7132], ["La", 0.2461, 0.0367, 0.7033], ["O", 0.8777, 0.7383, 0.6657], ["O", 0.8451, 0.2184, 0.6127], ["O", 0.3516, 0.049, 0.8627], ["O", 0.4765, 0.2364, 0.9144], ["O", 0.8591, 0.6387, 0.611], ["O", 0.3051, 0.0238, 0.7551], ["O", 0.1793, 0.8197, 0.6095], ["La", 0.8559, 0.8798, 0.6978], ["O", 0.5621, 0.4887, 0.8576], ["O", 0.1007, 0.8013, 0.9026], ["O", 0.7966, 0.6431, 0.9616], ["O", 0.8396, 0.1577, 0.9615], ["O", 0.014, 0.3821, 0.7209], ["La", 0.7451, 0.2271, 0.8111], ["O", 0.3856, 0.7849, 0.8895], ["La", 0.3412, 0.4891, 0.6437], ["La", 0.2844, 0.0169, 0.8184], ["La", 0.0568, 0.5964, 0.6987], ["O", 0.4959, 0.0224, 0.9597], ["O", 0.1734, 0.8302, 0.9617], ["O", 0.5175, 0.5145, 0.6142], ["La", 0.8091, 0.6041, 0.868], ["O", 0.3501, 0.2637, 0.9661], ["O", 0.6571, 0.3823, 0.7795], ["O", 0.823, 0.5351, 0.7159], ["La", 0.3143, 0.8092, 0.6441], ["La", 0.8375, 0.932, 0.8363], ["O", 0.5244, 0.041, 0.8181], ["O", 0.6613, 0.8692, 0.6117], ["Sc", 0.0281, 0.7941, 0.6358], ["La", 0.2115, 0.3551, 0.8065], ["O", 0.8783, 0.8518, 0.88], ["La", 0.9106, 0.1299, 0.7592], ["La", 0.4779, 0.8301, 0.9374], ["O", 0.4486, 0.4703, 0.7273], ["O", 0.5731, 0.6365, 0.6742], ["La", 0.8798, 0.0128, 0.9277], ["La", 0.4704, 0.6833, 0.7136], ["La", 0.5576, 0.0361, 0.722], ["La", 0.058, 0.6222, 0.8139], ["La", 0.4178, 0.2676, 0.7593], ["Sc", 0.0878, 0.9357, 0.8746], ["La", 0.167, 0.4266, 0.9341], ["La", 0.5514, 0.9991, 0.8674], ["La", 0.855, 0.4331, 0.6306], ["O", 0.2182, 0.3565, 0.8547], ["La", 0.1002, 0.125, 0.6396], ["O", 0.6945, 0.3413, 0.6632], ["La", 0.2654, 0.0538, 0.939], ["O", 0.3068, 0.1722, 0.6115], ["O", 0.1867, 0.5846, 0.8467], ["O", 0.189, 0.2659, 0.7599], ["O", 0.0886, 0.0349, 0.8378], ["O", 0.974, 0.3204, 0.7908], ["O", 0.0606, 0.6334, 0.652], ["O", 0.7345, 0.1769, 0.7507], ["O", 0.769, 0.4881, 0.91], ["O", 0.6821, 0.9075, 0.7169], ["O", 0.9764, 0.9316, 0.6117], ["La", 0.4064, 0.5984, 0.8646], ["O", 0.0118, 0.4777, 0.9619], ["O", 0.7656, 0.9925, 0.7927], ["O", 0.1884, 0.9643, 0.6576], ["O", 0.671, 0.8418, 0.9586], ["O", 0.2888, 0.2804, 0.6707], ["O", 0.3348, 0.6589, 0.6143], ["O", 0.3716, 0.2686, 0.8066], ["O", 0.4267, 0.8193, 0.7483], ["O", 0.7945, 0.7041, 0.824], ["O", 0.2737, 0.8125, 0.7972], ["Sc", 0.1858, 0.7135, 0.8787], ["O", 0.2733, 0.5749, 0.6853], ["La", 0.0016, 0.3473, 0.8681], ["La", 0.9779, 0.6414, 0.9374], ["O", 0.489, 0.0069, 0.6144], ["O", 0.0566, 0.6404, 0.7623], ["O", 0.3311, 0.6223, 0.9624], ["O", 0.4185, 0.5732, 0.8061], ["La", 0.7124, 0.7164, 0.6333], ["La", 0.4686, 0.1856, 0.6403], ["La", 0.1893, 0.3335, 0.7142], ["O", 0.6416, 0.3197, 0.6095], ["O", 0.5747, 0.8233, 0.844], ["O", 0.8006, 0.1413, 0.8497], ["O", 0.0368, 0.0217, 0.9607], ["O", 0.5014, 0.9906, 0.6727], ["La", 0.5678, 0.4484, 0.9369], ["O", 0.8606, 0.4434, 0.8402], ["Sc", 0.2426, 0.8161, 0.7557], ["O", 0.0914, 0.7778, 0.8482], ["La", 0.6153, 0.4488, 0.6953], ["La", 0.8566, 0.4282, 0.7527], ["La", 0.7217, 0.2304, 0.933], ["O", 0.3819, 0.4752, 0.9084], ["O", 0.9691, 0.2454, 0.9105], ["O", 0.2133, 0.8184, 0.7125], ["O", 0.1585, 0.0946, 0.9024]]}, "definitions": "The barrier for holes is the channel's valence edge less the insulator's, and that for electrons is the insulator's conduction edge less the channel's. By our own rule, the glass's valence edge passes over one filled level for every 20 anions, which in oxides usually puts it 0.2 to 0.7 eV under the highest, and with nitrogen can put it further. Its conduction edge passes over up to as many empty levels that are spread over fewer than ten atoms.", "run_times": ["r²SCAN and HSE06 on the channel's crystal (4 atoms): 11 s on 16 vCPUs (Intel Xeon).", "melt, quench and vibrations of the glass with PET-MAD, 6 runs (95 atoms): 1,626 to 1,825 s each on 4 vCPUs (AMD EPYC).", "r²SCAN relaxation of the glass in the DFT code, 6 runs (95 atoms): 167 to 710 s each on 16 vCPUs (AMD EPYC, Intel Xeon).", "levels of the glass in the DFT code, once with HSE06 and twice with dielectric-dependent PBE0, 6 runs (95 atoms): 281 to 521 s each on 16 vCPUs (AMD EPYC).", "melt and quench of the insulator on the channel with PET-MAD, 10 runs (277 atoms): 758 to 1,198 s each on 16 vCPUs (AMD EPYC, Intel Xeon).", "r²SCAN relaxation of the stack in the DFT code, 10 runs (367 atoms): 525 to 1,935 s each on 16 vCPUs (Intel Xeon)."]}